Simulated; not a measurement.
{"formula": "Y2Co3CuGe4", "space_group": "P-4m2", "property": "altermagnetism and spin splitting", "method": {"name": "r²SCAN", "program": "dft", "known_error": "Its classing of a given order agreed with a second analysis for all 137 antiferromagnets in our tests, so it is as sure as the calculated order and structure."}, "notes": ["The remaining notes are on the crystal's structure and ground state.", "r²SCAN puts the magnetic metals Cr, Fe and Co too low in energy beside many of their compounds, so one that has been made can seem unstable, most of all where that element is among its competing phases.", "r²SCAN can give a metal moments that are too large, or that the real one lacks, and can choose the wrong order."], "values": {"is_altermagnet": false, "largest_spin_moment_within_a_sphere_μB": 1.57}, "structure": {"cell": {"a": 4.058, "c": 9.685}, "sites": [["Y", "2g", 0, 0.5, 0.2543], ["Co", "1a", 0, 0, 0], ["Co", "2g", 0, 0.5, 0.6212], ["Cu", "1b", 0.5, 0.5, 0], ["Ge", "1c", 0.5, 0.5, 0.5], ["Ge", "1d", 0, 0, 0.5], ["Ge", "2g", 0, 0.5, 0.8587]], "relaxed_in": "r²SCAN", "starting_structure": "a calculated one from the Alexandria database"}, "ground_state": {"method": "r²SCAN", "program": "dft", "energy_above_hull_meV_per_atom": 59, "magnetic_order": "antiferromagnetic"}, "notes_on_the_results": {"notes": ["In the calculated order, spins are opposed in all of the Co1–Co1 pairs at 4.06 Å and in none at 5.74 Å. An element's sites are numbered as they come in the structure. The real crystal's pattern can be another.", "It isn't an altermagnet, since a translation takes one spin's atoms to the other's, which makes the two spins' bands the same at every k-point. None of the orders that were searched is one."]}}